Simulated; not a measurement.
{"formula": "YSc2N", "space_group": "R-3m", "property": "plasma frequency and Fermi velocity", "method": {"name": "r²SCAN", "program": "The DFT code and BoltzTraP2 26.3.1", "known_error": "In our tests on 28 metals, its plasma frequencies missed the measured ones by 13% in the median and were mostly too high, most of all in the magnets Fe and FeSn, at 1.7 and 2.6 times the measured."}, "notes": ["BoltzTraP2 interpolated the bands from 391 irreducible k-points. The sums over the Fermi surface are at 300 K, without spin–orbit coupling. The plasma frequency is Drude's, unscreened. All electrons are taken to have one mean free path λ, which isn't calculated. Correlations that make electrons heavier are left out.", "These are the figures of the magnetic order that is given, and can change much with that order.", "The remaining notes are on the crystal's structure and ground state.", "r²SCAN can give a metal moments that are too large, or that the real one lacks, and can choose the wrong order."], "structure": {"cell": {"a": 3.287, "c": 25.457}, "sites": [["Y", "3a", 0, 0, 0], ["Sc", "6c", 0, 0, 0.2142], ["N", "3b", 0, 0, 0.5]], "relaxed_in": "r²SCAN", "starting_structure": "a calculated one from the Alexandria database"}, "values": {"plasma_frequency_eV": 2.2, "rms_fermi_velocity_1e5_m_per_s": 2.13, "resistivity_times_mean_free_path_1e-16_ohm_m2": 23.4, "lowest_plasma_frequency_eV": 1.37, "highest_plasma_frequency_eV": 2.52, "resistivity_times_mean_free_path_along_best_axis_1e-16_ohm_m2": 18.7, "resistivity_times_mean_free_path_along_worst_axis_1e-16_ohm_m2": 46.5}, "ground_state": {"method": "r²SCAN", "program": "dft", "energy_above_hull_meV_per_atom": 127, "magnetic_order": "antiferromagnetic"}, "notes_on_the_results": {"notes": ["The plasma frequency is 2.52 eV in the ab plane and 1.37 along c, with a root mean square of 2.20. On their own k-mesh, these sums have 0.81 states per eV and atom at the Fermi level.", "The resistivity times λ is 18.7 × 10⁻¹⁶ Ω m² in the ab plane and 46.5 along c, with a harmonic mean of 23.4."]}, "run_times": {"this_property": ["r²SCAN single point with band energies, 5 runs (8 atoms, 1,600 k-points, spin-polarised): from 21 s (bands at 52 k-points) to 38 s (bands at 320 k-points) on 16 vCPUs (AMD EPYC), summing to 2.4 min.", "BoltzTraP2, band interpolation and Boltzmann transport, 3 runs (8 atoms, 18 bands): from 4 s (52 irreducible k-points) to 7 s (391 irreducible k-points) on 4 vCPUs (AMD EPYC), summing to 16 s.", "Together these used 39 vCPU-minutes."]}}